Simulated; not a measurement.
{"formula": "RbFe3(SeO4)2(OH)6", "space_group": "R-3m", "property": "Raman spectrum", "method": {"name": "harmonic modes at Γ, from force constants by displacements in r²SCAN+U", "program": "The DFT code, with our own scripts for the modes and their symmetries", "known_error": "In our tests on 11 magnets with a gap, ten of them with a U, half of 62 measured Raman lines were met within 1.2%, and nine in ten within 3.8%."}, "notes": ["Only a few kinds of bond are examined in naming a mode's motion, so it may also stretch others.", "The magnetic order has less symmetry than the atoms, and the modes are averaged over its domains, so any splitting that it causes is left out.", "Scattering by magnons is left out.", "The remaining notes are on the crystal's structure and ground state.", "In our tests on oxides, the gap in r²SCAN with a U missed measured ones by 0.5 eV on average, and was about as often too wide as too narrow.", "r²SCAN+U can choose the wrong magnetic order, or give one to a crystal that really has none."], "caution": "The crystal's structure or ground state is in some doubt; see the notes after the results.", "values": {"lines_allowed_by_symmetry": 19, "strongest_line_cm-1": null, "strongest_line_percent_of_area": null, "strongest_line_efficiency_1e-9_per_cm_per_sr": null, "total_efficiency_1e-9_per_cm_per_sr": null, "lines": [{"frequency_cm-1": 115, "symmetry": "Eg", "kinetic_energy_and_motion": "Se 54%, O 46%; shifts SeO₄ groups"}, {"frequency_cm-1": 179, "symmetry": "A1g", "kinetic_energy_and_motion": "Se 65%, O 35%; shifts SeO₄ groups"}, {"frequency_cm-1": 196, "symmetry": "Eg", "kinetic_energy_and_motion": "O 97%"}, {"frequency_cm-1": 215, "symmetry": "Eg", "kinetic_energy_and_motion": "O 98%"}, {"frequency_cm-1": 271, "symmetry": "A1g", "kinetic_energy_and_motion": "O 96%; shifts OH groups"}, {"frequency_cm-1": 307, "symmetry": "Eg", "kinetic_energy_and_motion": "O 92%; shifts OH groups"}, {"frequency_cm-1": 366, "symmetry": "Eg", "kinetic_energy_and_motion": "O 97%; bends SeO₄ groups"}, {"frequency_cm-1": 405, "symmetry": "A1g", "kinetic_energy_and_motion": "O 93%; shifts OH groups"}, {"frequency_cm-1": 417, "symmetry": "Eg", "kinetic_energy_and_motion": "O 74%, Se 19%; bends SeO₄ groups"}, {"frequency_cm-1": 463, "symmetry": "A1g", "kinetic_energy_and_motion": "O 90%; bends SeO₄ groups"}, {"frequency_cm-1": 555, "symmetry": "Eg", "kinetic_energy_and_motion": "O 90%; shifts OH groups"}, {"frequency_cm-1": 563, "symmetry": "Eg", "kinetic_energy_and_motion": "H 89%; turns OH groups"}, {"frequency_cm-1": 754, "symmetry": "A1g", "kinetic_energy_and_motion": "H 93%; turns OH groups"}, {"frequency_cm-1": 846, "symmetry": "A1g", "kinetic_energy_and_motion": "O 99%; stretches Se–O symmetrically"}, {"frequency_cm-1": 849, "symmetry": "Eg", "kinetic_energy_and_motion": "O 79%, Se 18%; stretches Se–O antisymmetrically"}, {"frequency_cm-1": 886, "symmetry": "A1g", "kinetic_energy_and_motion": "O 76%, Se 20%; stretches Se–O antisymmetrically"}, {"frequency_cm-1": 1037, "symmetry": "Eg", "kinetic_energy_and_motion": "H 90%; turns OH groups"}, {"frequency_cm-1": 3574, "symmetry": "Eg", "kinetic_energy_and_motion": "H 94%; stretches O–H"}, {"frequency_cm-1": 3604, "symmetry": "A1g", "kinetic_energy_and_motion": "H 94%; stretches O–H"}], "optical_modes_by_where_symmetry_allows_them": {"Raman": "8A1g + 11Eg", "infrared": "10A2u + 14Eu", "neither Raman nor infrared": "4A1u + 3A2g"}}, "structure": {"cell": {"a": 7.447, "c": 17.937}, "sites": [["Rb", "3a", 0, 0, 0], ["Fe", "9d", 0.5, 0, 0.5], ["H", "18h", 0.1392, 0.8608, 0.55], ["Se", "6c", 0, 0, 0.3089], ["O", "6c", 0, 0, 0.3998], ["O", "18h", 0.1204, 0.8796, 0.7227], ["O", "18h", 0.1265, 0.8735, 0.1408]], "relaxed_in": "r²SCAN+U (U = 2.5 eV on Fe)", "starting_structure": "a measured one from the Crystallography Open Database"}, "ground_state": {"method": "r²SCAN+U", "program": "dft", "energy_above_hull_meV_per_atom": 0, "magnetic_order": "ferrimagnetic", "kind_of_order_is_decided_in_this_method": false}, "notes_on_the_results": {"notes": ["The lines' areas aren't calculated. The DFT code gives a magnet's only in a GGA, and in PBEsol without a U this one has no gap, or almost none.", "A separate calculation of its harmonic spectrum, by frozen waves, found no imaginary mode at its own wavevectors.", "The remaining notes are on the crystal's structure and ground state.", "The magnetic order is undecided, since the lowest states are too close to rank with confidence.", "The gap depends on the order: in r²SCAN+U and on the same k-points, another state, with opposed spins and no net moment, has a gap that is 0.34 eV wider.", "A non-collinear magnetic order, of which none was calculated, is likely to be lower.", "In its magnetic order, a distortion shifts atoms by up to 0.01 Å, which is averaged out in the structure that is given."]}, "run_times": {"this_property": ["r²SCAN+U finite-difference Γ-point phonons with their ground state (26 atoms, 60 k-points, spin-polarised): 11 min on 16 vCPUs (AMD EPYC).", "PBEsol single point (26 atoms, 3×3×3 k-mesh, spin-polarised): 16 s on 4 vCPUs (Intel Xeon).", "Together these used 3.0 vCPU-hours."]}}